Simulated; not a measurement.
{"property": "charge levels of a point defect", "host": "fluorite CeO₂", "formula": "CeO2", "space_group": "Fm-3m", "defect": "Sc on a site of Ce", "symbol": "Sc_Ce", "method": "The defects' values and the gaps are calculated by DFT, and not measured. The main ones are the hybrid HSE06's, with r²SCAN's beside them where those were obtained. The program is the DFT code, a plane-wave PAW code, at 420 eV, with one mean-value k-point in each supercell. In every functional the cell is held at r²SCAN's lattice, and the host's sites and the distances between them are r²SCAN's. At each charge r²SCAN relaxed many starts in the small cell (sites, bonds made or broken, spins and random moves), and the best of those in the main cell. HSE06 then relaxed the best few at the charges that might be stable, with further starts where a carrier might settle on one atom. Charged cells have Kumagai and Oba's correction (Phys. Rev. B 89, 195205), by our own code, with the static permittivity. Band edges are the perfect crystal's in the same functional, a hybrid's from a coarse mesh plus r²SCAN's change to a fine one, and they aren't shifted to the measured gap. As a check of the size, r²SCAN's lowest structures were relaxed again in the large cell. There is no spin–orbit coupling, dispersion term or vibrational energy. Each run's spin is collinear and fixed. Open shells with no net spin were tried only on dangling bonds in a covalent crystal, or where some moments had turned over by themselves. Holes on separate anions were mostly tried only with parallel spins, so their net spin is undecided.", "known_error": "Against 60 measured levels of pairs, most of them in Si and none a deep one in an oxide, this method's HSE06 missed by 0.09 eV on average and by at most 0.42, so close levels or spins may be in the wrong order, and 14 of the 60 came out metastable or at or beyond a band's edge. Against 18 measured binding energies HSE06 missed by 0.21 eV on average and by at most 0.74, nearly always binding too strongly. Other functionals' values weren't checked against measurements. Levels in wide-gap oxides and nitrides are probably less sure, since they move with the share of exact exchange. The large cell moved about 95% of r²SCAN's levels and bindings by 0.09 eV or less, though it tends to move a layered host's further. Searching 61 defects again, with three times the random moves, found a lower state in HSE06 for 5 of them, by 0.2 to 0.5 eV, and at 7 of 183 stable charges.", "definitions": "Each charge has the lowest sites, shape and spin that were found for it, so a level may join states on unlike sites. Levels are thermodynamic. Stable charges, structures and unlabelled values are HSE06's. A level at or just beyond an edge is of a localised state, and may lie inside the real gap, above all where HSE06's is too narrow. Another functional's values are for the same charges, from its own valence band, and may lie outside its own gap. They're left out where no such state was obtained in it, or its lowest isn't counted. A state isn't counted if a carrier has over 30% of its weight spread on the far half of the atoms, so shallow, hydrogen-like levels are missing, and such a donor or acceptor shows as charged across the gap. Nor is one in which the host breaks down at an extreme charge, by joining its anions with more holes than the parts bring or by further atoms leaving their sites, though most that have a milder charge's shape do count, as do most pairs with v_O at +2. Such states weren't searched in full. A state's energy is its cell's less the perfect cell's, with its electrons exchanged at the valence band's top and no reservoir for its atoms. Its nearest atoms are in Å from its middle. An atom's moment is the spin in its share of the cell, which can be a neighbour's dangling bond's. A small v is a vacancy.", "notes_with_values_in_HSE06_unless_they_name_another_method": ["Some of these results are doubtful; see the notes after them."], "band_gap_eV": {"HSE06": 3.52, "r2SCAN": 2.2}, "stable_charges_in_HSE06": [2, 1, -1], "charge_transition_levels": [{"transition": "(+2/+1)", "above_valence_band_eV": {"HSE06": 0.64, "r2SCAN": -0.06, "r2SCAN_in_the_large_cell": -0.08}, "below_conduction_band_in_HSE06_eV": 2.88}, {"transition": "(+1/-1)", "above_valence_band_eV": {"HSE06": 0.79, "r2SCAN": 0.18, "r2SCAN_in_the_large_cell": 0.17}, "below_conduction_band_in_HSE06_eV": 2.73}], "levels_of_metastable_charges_between": [{"transition": "(+1/0)", "above_valence_band_eV": {"HSE06": 0.79, "r2SCAN": 0.17, "r2SCAN_in_the_large_cell": 0.16}, "below_conduction_band_in_HSE06_eV": 2.73}, {"transition": "(0/-1)", "above_valence_band_eV": {"HSE06": 0.79, "r2SCAN": 0.18, "r2SCAN_in_the_large_cell": 0.19}, "below_conduction_band_in_HSE06_eV": 2.73}], "states": [{"method": "HSE06", "charge": 2, "stable_for_fermi_levels_eV": [0.0, 0.64], "net_spin_μB": 3, "structure": "One Sc lies 0.38 Å from an 8-fold site of Ce, with 8 O at 2.14 to 2.61 Å. Its largest moments, in μB, are 0.90 on O, 0.87 on O, 0.57 on O and 0.56 on O.", "energy_eV": {"HSE06": 4444.939}, "of_which_Kumagai_Oba_correction_eV": -0.132, "nearest_atoms": ["Sc 0.00 0.00 0.00", "O 1.33 1.33 -1.01", "O -1.36 -1.34 -1.00", "O 1.33 -1.36 -1.03", "O -1.36 1.35 -1.01", "O -1.12 0.91 1.66", "O 1.03 0.98 1.68", "O 1.30 -1.21 1.71", "O -1.44 -1.28 1.77"], "next_state_found": {"method": "HSE06", "higher_by_eV": {"HSE06": 0.14}, "net_spin_μB": 3, "structure": "One Sc lies 0.32 Å from an 8-fold site of Ce, with 8 O at 2.13 to 2.58 Å. Its largest moments, in μB, are 0.93 on O, 0.56 on O, 0.49 on O, 0.49 on O and 0.45 on O."}}, {"method": "HSE06", "charge": 1, "stable_for_fermi_levels_eV": [0.64, 0.79], "net_spin_μB": 2, "structure": "One Sc lies 0.34 Å from an 8-fold site of Ce, with 8 O at 2.15 to 2.77 Å. Its largest moments, in μB, are 0.85 on O, 0.55 on O and 0.54 on O.", "energy_eV": {"HSE06": 4445.583}, "of_which_Kumagai_Oba_correction_eV": -0.104, "nearest_atoms": ["Sc 0.00 0.00 0.00", "O 1.31 -1.34 -1.05", "O 1.33 1.34 -1.03", "O -1.36 -1.33 -1.00", "O 0.96 1.02 1.64", "O -1.35 1.34 -1.03", "O 1.24 -1.15 1.67", "O -1.22 1.30 1.70", "O -1.52 -1.46 1.79"]}, {"method": "HSE06", "charge": 0, "stable_for_fermi_levels_eV": null, "net_spin_μB": 1, "structure": "One Sc lies on an 8-fold site of Ce, with 8 O at 2.18 to 2.43 Å. Its largest moments, in μB, are 0.51 on O and 0.46 on O.", "energy_eV": {"HSE06": 4446.378}, "of_which_Kumagai_Oba_correction_eV": 0}, {"method": "HSE06", "charge": -1, "stable_for_fermi_levels_eV": [0.79, 3.52], "net_spin_μB": 0, "structure": "One Sc lies on an 8-fold site of Ce, with 8 O at 2.30 to 2.34 Å.", "energy_eV": {"HSE06": 4447.166}, "of_which_Kumagai_Oba_correction_eV": 0.18, "nearest_atoms": ["Sc 0.00 0.00 0.00", "O 1.33 1.34 -1.32", "O 1.33 -1.34 -1.32", "O -1.35 1.34 -1.33", "O -1.35 -1.34 -1.33", "O 1.33 1.34 1.35", "O 1.33 -1.34 1.36", "O -1.35 1.34 1.35", "O -1.35 -1.35 1.36"]}], "search": {"charges_tried": [-3, -2, -1, 0, 1, 2], "r2SCAN_relaxations_in_the_small_cell": 230, "r2SCAN_relaxations_in_the_main_cell": 18, "HSE06_relaxations": 21}, "host_crystal": {"lattice": "relaxed in r²SCAN", "primitive_cell_Å": ["2.7185 -2.7185 0.0000", "-2.7185 0.0000 -2.7185", "2.7185 2.7185 0.0000"], "atoms_Å": ["Ce 0.0000 0.0000 0.0000", "O 1.3593 -1.3593 -1.3593", "O 1.3593 1.3593 -1.3593"], "static_permittivity_in_r2SCAN_xx_yy_zz": [28.5, 28.5, 28.5], "supercells": {"small": {"atoms": 72, "nearest_image_Å": 10.2}, "main": {"atoms": 120, "nearest_image_Å": 12.8, "matrix": [[4, 3, 2], [2, 3, -1], [-2, 2, 1]], "k_point": [0.23, -0.23, -0.25]}, "large": {"atoms": 240, "nearest_image_Å": 16.3}}}, "notes_on_the_results": {"notes_with_values_in_HSE06_unless_they_name_another_method": ["Sc_Ce(+1) has a state in which atoms of the host have joined or left their sites to take the further holes, which isn't counted. It would lie under the less positive charges for a Fermi level below 1.56 eV. The state that is given lies 1.53 eV above it.", "Sc_Ce(+2) has a state in which atoms of the host have joined or left their sites to take the further holes, which isn't counted. It would lie under the less positive charges for a Fermi level below 1.40 eV. The state that is given lies 1.98 eV above it.", "In HSE06 the host traps a hole by itself, 0.33 eV from the band's edge, so a further one that a defect holds no more than 0.05 eV deeper isn't counted.", "In HSE06 the host traps an electron by itself, 0.43 eV from the band's edge, so a further one that a defect holds no more than 0.05 eV deeper isn't counted."]}, "run_times": ["search of many r²SCAN relaxations, four at a time, in the small cell, 6 runs (72 atoms): 3,323 to 7,454 s each on 16 vCPUs (AMD EPYC).", "r²SCAN relaxation, in the main cell, 19 runs: 131 to 1,499 s each on 8 vCPUs (AMD EPYC).", "HSE06 band edges, in the primitive cell (3 atoms): 7 s on 32 vCPUs (AMD EPYC).", "r²SCAN band edges, in the primitive cell, 2 runs (3 atoms): 3 to 38 s each on 32 vCPUs (AMD EPYC).", "HSE06 relaxation, in the main cell, 22 runs: 49 to 733 s each on one H100.", "r²SCAN relaxation, in the large cell, 5 runs: 25 to 100 s each on one H100."]}